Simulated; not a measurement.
{"formula": "SrGeO3", "space_group": "Pm-3m", "property": "electric field gradients and quadrupole couplings", "method": {"name": "r²SCAN", "program": "dft", "known_error": "In our tests on 74 crystals, 83 quadrupole couplings of various elements lay typically 10% from the measured ones, and within 25% four times in five, though small ones can be far off."}, "notes": ["The gradients are for atoms at rest. Vzz is the tensor's principal value of largest size. A coupling is the size of eQVzz/h, for the isotope's tabulated quadrupole moment Q (Stone, IAEA, INDC(NDS)-0833, 2021).", "The remaining notes are on the crystal's structure and ground state.", "The measured crystal that matches it was made under high pressure, and may be only metastable at normal pressure.", "A real form can lie above another if it is made at high pressure or temperature. DFT can also misrank two forms, as r²SCAN puts rutile above anatase, and hcp Co above bcc."], "caution": "The crystal's structure or ground state is in some doubt; see the notes after the results.", "values": {"sites": {"Sr": {"Vzz_1e21_V_per_m2": 0.0}, "Ge": {"Vzz_1e21_V_per_m2": 0.0}, "O": {"Vzz_1e21_V_per_m2": 13.0, "asymmetry": 0.0, "Vzz_axis": "along ⟨100⟩ (towards a neighbouring Ge)", "isotope": "17O", "quadrupole_coupling_size_MHz": 8.06, "highest_NQR_line_MHz": 2.42}}}, "structure": {"cell": {"a": 3.803}, "sites": [["Sr", "1a", 0, 0, 0], ["Ge", "1b", 0.5, 0.5, 0.5], ["O", "3c", 0, 0.5, 0.5]], "relaxed_in": "r²SCAN", "starting_structure": "a calculated one from the Open Quantum Materials Database"}, "ground_state": {"method": "r²SCAN", "program": "dft", "energy_above_hull_meV_per_atom": 84, "magnetic_order": "none"}, "notes_on_the_results": {"notes": ["Among the atoms of O, Vzz lies along 3 different directions.", "By Löwdin's projections, O's p orbital along the axis of Vzz holds 1.48 electrons, and the two across it 1.79 each on average. These counts move charge from anions to cations, so they compare only between sites with like neighbours, and to about 0.03 electron. In our tests such counts followed large changes of a gradient, but not always those of about 10%.", "The remaining notes are on the crystal's structure and ground state.", "The crystal's relaxation began in space group Pnma with 20 atoms in the primitive cell, and ended within 0.03 Å of the higher symmetry of space group Pm-3m.", "The crystal lies 84 meV per atom above another structure of this formula, a measured one (COD 1530475) in space group P-1.", "At its size, the gap in r²SCAN is typically 20 to 40% too narrow, by our tests, and can be under half the real one."]}, "run_times": {"this_property": ["r²SCAN single point with electric field gradients (5 atoms, 686 k-points): 4 s on 4 vCPUs (Intel Xeon).", "r²SCAN single point (5 atoms, 686 k-points): 4 s on 4 vCPUs (Intel Xeon).", "Together these used 32 vCPU-seconds."]}}